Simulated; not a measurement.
{"material": "amorphous Si₅₈Nb₃₀Zr₇Ti₅ oxide", "nominal_atomic_percent": {"Nb": 9.52, "O": 68.25, "Si": 18.41, "Ti": 1.59, "Zr": 2.22}, "how_its_cells_were_made": "The learned potential PET-MAD-S 1.6 cooled 6 melts of about 101 atoms (starting temperature 3600 to 4400 K) at 80 to 96 K/ps, with its pressure corrected to DFT's, to 45% of their starting temperature, and then to 300 K in a few ps. VASP, in r²SCAN+rVV10 without spin, then relaxed each glass's atoms and volume at 0 K. Springs kept the hot anions from pairing. So fast a quench leaves more disorder than a real glass has, and the composition may really crystallise or unmix.", "cell": "Number 2 of 6. One cell's values scatter about the glass's.", "atoms_in_the_cell": {"Nb": 10, "O": 69, "Si": 19, "Ti": 1, "Zr": 2}, "structure": {"method": "A learned potential's quench, last relaxed in r²SCAN+rVV10 by our DFT code.", "cubic_cell_side_angstrom": 11.606, "positions_angstrom": {"Nb": [[6.09, 7.37, 2.67], [8.81, 10.93, 4.22], [3.77, 6.11, 8.95], [8.35, 9.19, 8.07], [9.26, 5.23, 6.86], [7.53, 0.84, 9.31], [9.61, 2.1, 6.4], [2.59, 3.68, 10.38], [11.28, 10.65, 0.53], [3.68, 8.97, 4.86]], "O": [[9.76, 2.48, 3.11], [9.31, 6.67, 5.57], [5.58, 1.46, 1.89], [7.66, 7.75, 1.29], [7.52, 7.81, 6.98], [2.31, 7.78, 4.16], [2.62, 5.32, 3.37], [3.17, 8.85, 1.03], [3.27, 7.59, 7.98], [5.34, 7.2, 0.71], [4.41, 3.95, 4.84], [2.17, 1.89, 9.89], [10.86, 7.34, 10.32], [1.36, 9.24, 8.64], [7.31, 3.17, 2.92], [0.43, 1.55, 3.12], [1.38, 7.18, 1.81], [8.52, 6.03, 10.69], [0.9, 8.98, 11.34], [2.12, 4.96, 9.13], [5.75, 6.2, 9.54], [2.57, 9.51, 6.33], [8.48, 0.54, 10.69], [3.31, 6.98, 10.71], [10.66, 11.13, 4.12], [10.91, 10.56, 10.27], [3.22, 1.23, 3.02], [5.55, 2.74, 6.98], [7.27, 7.48, 4.17], [5.23, 5.77, 3.13], [5.86, 1.77, 4.53], [10.49, 3.87, 6.83], [9.84, 9.32, 0.72], [8.6, 3.47, 5.26], [7.63, 4.73, 7.51], [3.94, 10.07, 8.49], [10.32, 0.42, 1.46], [6.77, 2.58, 9.55], [9.22, 5.07, 3.29], [11.13, 2.83, 0.87], [1.66, 11.59, 4.74], [3.46, 11.24, 10.75], [4.99, 9.09, 10.7], [1.52, 4.32, 0.21], [7.88, 10.93, 7.96], [4.42, 5.06, 7.61], [0.15, 6.05, 3.8], [8.64, 9.41, 5.49], [7.69, 8.67, 9.73], [10.15, 8.99, 8.21], [10.94, 5.39, 1.4], [8.66, 0.67, 5.57], [9.0, 1.75, 8.04], [3.55, 1.57, 5.63], [4.13, 3.6, 2.21], [9.87, 5.99, 8.42], [10.81, 4.66, 10.54], [3.31, 1.91, 0.46], [5.89, 11.42, 9.71], [4.14, 10.82, 4.45], [4.35, 4.1, 10.17], [0.76, 9.83, 1.98], [11.28, 1.42, 5.76], [9.93, 7.49, 2.63], [7.68, 0.48, 3.18], [4.96, 8.64, 3.06], [1.15, 0.31, 0.2], [4.92, 8.16, 5.71], [8.45, 9.63, 2.87]], "Si": [[1.63, 6.59, 3.32], [4.62, 10.49, 9.9], [10.82, 1.83, 2.08], [10.02, 6.01, 10.05], [0.24, 0.63, 4.45], [8.15, 7.84, 5.47], [4.06, 2.02, 1.91], [2.77, 9.14, 7.87], [1.56, 8.66, 1.18], [3.18, 0.5, 4.47], [9.01, 8.54, 1.83], [4.86, 2.55, 5.55], [10.47, 6.0, 2.82], [6.62, 1.69, 3.12], [8.7, 3.58, 3.63], [11.5, 4.32, 0.36], [4.1, 8.03, 0.01], [4.08, 4.65, 3.43], [2.48, 0.83, 11.12]], "Ti": [[11.49, 8.95, 9.64]], "Zr": [[5.99, 4.02, 8.45], [6.95, 7.2, 10.81]]}}, "density": {"method": "The volume that VASP's r²SCAN+rVV10 gave after the learned potential's quench.", "known_error": "It was 4% from the measured density (root mean square) in 45 oxide glasses and dense films.", "g_per_cm3": 2.97}, "thermal_conductivity": {"method": "Calculated by the harmonic theory of Allen and Feldman, in r²SCAN+rVV10 without spin, by our plane-wave PAW DFT code. That relaxed the cell's atoms again at its volume, to 0.003 eV/Å, and found its force constants by perturbation theory, at 500 eV and Γ. They were interpolated to 4×4×4 wavevectors, with the long-ranged forces of the Born charges. A mode's diffusivity sums its couplings to the others by the heat flux, and we gave that sum's delta function a Gaussian's standard deviation of 1.3 meV, which is four spacings of the lower half of the modes. The modes have Bose–Einstein statistics, and the structure is frozen at every temperature. Anharmonicity, the long free paths of sound waves, any electrons' heat and a film's interfaces are left out.", "known_error": "It usually reads low, and it failed its check on films. For about 55 bulk oxide glasses at room temperature, it gave a median 0.8 of the measured value, and 0.65 to 1.1 for eight in ten. About a quarter of those were measured as diffusivities, which we multiplied by our own heat capacities. For 19 oxide and nitride films the median was 0.8 too, but that range was 0.5 to 1.6, and it predicted the changes between one laboratory's films no better than assuming none. In–Zn and In–Ga–Zn oxides read 0.45 to 0.75, and no oxide of Hf or Zr could be checked. Other temperatures are nearly unchecked, and the cold values can be much lower still, as Si₃N₄'s was at 100 K.", "at_300_k_w_per_m_k": 0.709, "along_x_y_and_z_at_300_k_w_per_m_k": [0.71, 0.847, 0.568], "by_temperature_w_per_m_k": {"100 K": 0.393, "150 K": 0.519, "200 K": 0.603, "250 K": 0.663, "300 K": 0.709, "400 K": 0.771, "500 K": 0.81, "600 K": 0.836}}, "dielectric_response": {"method": "Perturbation theory in r²SCAN+rVV10 by our DFT code, on a shifted 2×2×2 mesh, with the ions' part from the harmonic modes at Γ. One soft mode can dominate that part in a cell.", "known_error": "These weren't themselves checked against measurements. In 356 oxide cells both constants were a median 2% above those of a method in VASP, whose static constant erred by about 25% against measured oxides. That one was 1.6 to 1.8 times too high for five of nine films with much La or Zr, and only 0.4 to 0.6 of the four highest measured constants, those of Nb₂O₅, SrTa₂O₆, LaLuO₃ and a bismuth borate.", "electronic_dielectric_constant": 2.83, "static_dielectric_constant": 7.39, "mean_born_charges_e": {"Nb": 4.9, "O": -1.91, "Si": 3.61, "Ti": 4.59, "Zr": 4.86}}, "run_times": ["r²SCAN+rVV10 relaxation, perturbation theory with a field and Allen–Feldman sums in our DFT code (101 atoms): 504 s on 16 vCPUs (AMD EPYC)."]}